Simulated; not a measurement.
{"formula": "Hf4NiSi", "space_group": "I422", "property": "relaxed structure and formation energy", "method": {"name": "r²SCAN", "program": "dft", "known_error": "On alloys and other crystals with few anions or none in our tests, it missed measured formation enthalpies by 0.05 eV per atom and volumes by 1.5% on average. Its competing phases and elements may have used any of our builds. Put on one zero, their energies agreed within 0.13 meV per atom in nine of ten, but about one magnetic run in fifty ended in another state."}, "notes": ["A learned potential took the relaxation's first steps, and DFT finished it. No distortion of lower symmetry was looked for, except any that an order of spins or orbitals brings, so the crystal may be unstable against one.", "The values with spin–orbit coupling rest on a further run, with no atom moved. All the others leave it out.", "The hull is built from a list of measured and predicted phases of these elements, in the same method. Most of those were relaxed by a learned potential and then loosely by DFT, which in a few left the potential's cell as it was.", "In our tests the cohesive energies of 22 transition metals missed by 0.4 eV per atom on average, and a compound carries its elements' errors in proportion.", "The states at the Fermi level are averaged over about 0.1 eV.", "The formation energy is relative to hcp Hf, ferromagnetic fcc Ni and diamond Si."], "structure": {"cell": {"a": 6.413, "c": 5.326}, "sites": [["Hf", "8j", 0.1613, 0.6613, 0.25], ["Ni", "2a", 0, 0, 0], ["Si", "2b", 0, 0, 0.5]], "relaxed_in": "r²SCAN", "before_relaxation": {"source": "a calculated one from the Alexandria database", "space_group": "I422", "cell": {"a": 6.442, "c": 5.339}, "sites": [["Hf", "8j", 0.1611, 0.6611, 0.25], ["Ni", "2a", 0, 0, 0], ["Si", "2b", 0, 0, 0.5]]}}, "values": {"formation_energy_eV_per_atom": -0.508, "energy_above_hull_meV_per_atom": 54, "cohesive_energy_eV_per_atom": 6.3, "band_gap_eV": 0.0, "states_at_fermi_level_per_eV_per_atom": 0.98, "unenhanced_sommerfeld_coefficient_mJ_per_K2_per_mol_of_atoms": 2.31, "density_g_per_cm3": 12.14, "volume_Å3_per_atom": 18.25, "magnetic_order": "none", "formation_energy_with_spin_orbit_eV_per_atom": -0.513, "band_gap_with_spin_orbit_eV": 0.0, "states_at_fermi_level_with_spin_orbit_per_eV_per_atom": 1.01, "dimensions_of_bonding": 3, "is_polar": false, "nearest_neighbours_Å": {"Ni–Si": 2.66, "Hf–Ni": 2.75}, "neighbours": {"Hf": "2 Ni at 2.75 Å, 2 Si at 2.75 Å and 11 Hf at 2.92 to 3.40 Å", "Ni": "2 Si at 2.66 Å and 8 Hf at 2.75 Å", "Si": "2 Ni at 2.66 Å and 8 Hf at 2.75 Å"}, "lowest_mixture_of_other_formulas": [{"formula": "Hf2Si", "space_group": "I4/mcm", "share_of_atoms": 0.5, "formation_energy_eV_per_atom": -0.789, "structure_is_from": "the Materials Project"}, {"formula": "HfNi", "space_group": "Cmcm", "share_of_atoms": 0.333, "formation_energy_eV_per_atom": -0.5, "structure_is_from": "the Materials Project"}, {"formula": "Hf", "share_of_atoms": 0.167}], "energy_above_that_mixture_meV_per_atom": 54}, "notes_on_the_results": {"notes": ["Another structure of this formula, one from Alexandria in space group P4/mcc, lies 14 meV per atom below the crystal. That structure has a formation energy of −0.522 eV per atom and 18.2 Å³ per atom, and is listed with 12 atoms in its primitive cell. On its own mesh of k-points, that structure's gap is zero in r²SCAN.", "No lower state came from starting with parallel or opposed spins."]}, "run_times": {"relaxation_and_ground_state": ["The learned potential PET-OMat, first guess at the structure, which DFT may not use (6 atoms): 9 s on 4 vCPUs (Intel Xeon).", "r²SCAN single point, 11 runs: from 8 s (6 atoms, 7×7×7 k-mesh, light settings) to 39 s (6 atoms, 7×7×7 k-mesh, spin-polarised, light settings) on 4 vCPUs, summing to 3.9 min.", "r²SCAN relaxation (6 atoms, 7×7×7 k-mesh, 5 steps): 27 s on 4 vCPUs (Intel Xeon).", "r²SCAN relaxation (6 atoms, 768 k-points, 5 steps): 11 s on 16 vCPUs (AMD EPYC).", "r²SCAN single point with band energies (6 atoms, 360 k-points, bands at 216 k-points): 24 s on 4 vCPUs (AMD EPYC).", "r²SCAN single point with density of states (6 atoms, 192 k-points, 1,536-point k-mesh for the density of states): 16 s on 4 vCPUs (AMD EPYC).", "r²SCAN+SOC single point with density of states (6 atoms, 192 k-points, 1,536-point k-mesh for the density of states): 22 s on 16 vCPUs (AMD EPYC).", "Together these used 29 vCPU-minutes."]}}